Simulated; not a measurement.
{"formula": "Mg2Pb", "space_group": "Fm-3m", "property": "sound speeds, the Debye temperature, and rough estimates of the thermal conductivity", "method": {"name": "Christoffel's equation for sound, starting from the crystal as relaxed in r²SCAN", "program": "dft", "run_in": "r²SCAN", "by_quantity": ["Debye temperature, longitudinal speed of sound, transverse speed of sound: r²SCAN, from the elastic constants"], "in_general": "The elastic constants, from strained cells in the ground state's own method, give the speeds and the Debye temperature. Cahill's model gives the conductivity of a glass, and Slack's formula a rough one for the crystal, with no scattering calculated and the anharmonicity guessed from Poisson's ratio. In our test on 51 measured crystals, with r²SCAN's elastic constants, Slack's was typically off by a factor of 2.6, either way. The ground state's own program gives the stresses. Our own scripts fit the elastic constants to them, and apply the published formulas."}, "values": {"longitudinal_sound_speed_of_a_polycrystal_in_km/s": 4.02, "shear_sound_speed_of_a_polycrystal_in_km/s": 2.48, "Debye_mean_of_the_sound_speeds_in_km/s": 2.74, "highest_sound_speed_in_any_direction_in_km/s": 4.12, "lowest_sound_speed_in_any_direction_in_km/s": 2.31, "acoustic_impedance_of_a_polycrystal_in_MRayl": 21.4, "Debye_temperature_from_the_elastic_constants_in_K": 273, "least_lattice_thermal_conductivity_at_300_K_by_Cahill's_model_in_W/(m_K)": 0.54, "lattice_thermal_conductivity_at_300_K_by_Slack's_formula_in_W/(m_K)": 17.6}, "structure": {"cell": {"a": 6.828}, "sites": [["Mg", "8c", 0.25, 0.25, 0.25], ["Pb", "4a", 0, 0, 0]], "relaxed_in": "r²SCAN", "starting_structure": "a measured one from the Crystallography Open Database"}, "notes_on_the_results": {"notes": ["Sound, from the elastic constants by the DFT code's r²SCAN: in a polycrystal 4.02 km/s lengthwise and 2.48 in shear, from a bulk modulus of 42.2 GPa, a shear modulus of 33.0 GPa and a density of 5.34 g/cm³. Its acoustic impedance is 21.4 MRayl.", "The three waves' speeds in km/s are 3.87, 2.61 and 2.61 along a. Over all directions they range from 2.31 to 4.12.", "Debye temperature: 273 K, from a mean speed of 2.74 km/s, which is over the single crystal's directions and weights the slowest waves most.", "Cahill's model gives 0.54 W/(m K) at 300 K for the conductivity that its lattice would have as a glass, which is roughly the least that it could have.", "Slack's formula gives 18 W/(m K) at 300 K, for 3 atoms in the primitive cell and a Grüneisen parameter of 1.25, which is only guessed from Poisson's ratio, 0.19. No scattering of phonons was calculated."]}, "run_times": {"this_calculation": ["r²SCAN relaxation in a fixed cell for the elastic constants, 2 runs (3 atoms, 15×15×15 k-mesh): 13 s (3 steps) and 39 s (2 steps) on 16 vCPUs (Intel Xeon)."]}}